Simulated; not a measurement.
{"formula": "LuZn3As3", "space_group": "P6_3/mmc", "property": "refractive index and optical absorption", "method": {"name": "r²SCAN by independent particles, moved to HSE06's gap, without excitons, local fields, phonons or spin–orbit coupling", "program": "dft", "known_error": "In our tests on 54 crystals with direct gaps over 1.2 eV, it missed the refractive index measured below the gap by 3% on average, while Abbe numbers were about a quarter too high, and absorption near the edge was often only half the measured."}, "caution": "Some of these results are doubtful; see the notes after them.", "values": {"refractive_index_at_long_wavelengths": 3.48, "electronic_permittivity": 12.1, "refractive_index_at_589_nm": 4.45, "refractive_index_at_589_nm_by_polarisation": {"across c": 4.48, "along c": 4.4}, "birefringence_at_long_wavelengths": 0.013, "birefringence_at_589_nm": 0.071, "abbe_number": null, "onset_of_direct_absorption_at_1_per_μm_eV": 1.89, "onset_above_band_gap_eV": 1.12, "onset_of_direct_absorption_at_10_per_μm_eV": 2.33, "direct_absorption_at_589_nm_per_μm": 5.0, "efficiency_of_an_ideal_solar_cell_0.5_μm_thick_by_direct_absorption_percent": 7.8}, "structure": {"cell": {"a": 4.08, "c": 20.295}, "sites": [["Lu", "2a", 0, 0, 0], ["Zn", "2c", "1/3", "2/3", 0.25], ["Zn", "4f", "1/3", "2/3", 0.6278], ["As", "2d", "1/3", "2/3", 0.75], ["As", "4f", "1/3", "2/3", 0.0817]], "relaxed_in": "r²SCAN", "starting_structure": "a calculated one, made by putting other elements into a structure from the Materials Project or the Crystallography Open Database and relaxing it with the learned potential PET-OMat"}, "ground_state": {"method": "r²SCAN", "program": "dft", "energy_above_hull_meV_per_atom": 12, "magnetic_order": "none"}, "notes_on_the_results": {"notes": ["Every transition is moved up by 0.41 eV, which makes the least direct gap 1.41 eV, as in HSE06. The band gap in HSE06 is 0.77 eV, and without phonons nothing is absorbed between the two.", "The transition across r²SCAN's least direct gap, at Γ, is weak: its Kane energy 2|p|²/m is 0.18 eV, as a mean over polarisations (0.27 across c and 0.00 along c). That is summed over the 2 transitions within about 0.03 eV of the lowest. The first transition at that point whose mean Kane energy is 1 eV or more lies 0.32 eV higher.", "Direct absorption that is under 1 per μm, but can still matter in a thick piece, begins at the least direct gap of 1.41 eV.", "The polarisations' onsets lie close together: their spread, from where one reaches 1 per μm to where all do, is 0.02 eV.", "Up to 8 eV, the mean ε₂, smoothed by 0.1 eV, has a peak of 22 at 3.3 eV.", "Light of 589 nm lies above the direct gap, so the index there is the real part of a complex one, which we haven't tested and which can change fast with the wavelength. The mean index rises by 0.4557 from 656 to 486 nm, for an Abbe number of 7.6, which doesn't count, since the crystal absorbs at or near those wavelengths.", "Sunlight (AM1.5G) offers 56.7 mA/cm² above the band gap of 0.77 eV, of which a film 500 nm thick on a mirror, with no reflection at its front, absorbs 18.7 by direct transitions. With only the radiative loss of a perfect absorber with that gap, a film's efficiency would be 7.8%. With so indirect a gap a real film also absorbs with a phonon's help, as silicon does, and could be far more efficient.", "Spin–orbit coupling, which is left out, narrows the band gap by 0.09 eV, and may move the onsets by as much.", "The onsets share the error of HSE06's gap. In our tests on 27 semiconductors to which it gave under 1 eV, HSE06 missed the measured gap by 0.2 eV on average.", "The remaining notes are on the crystal's structure and ground state.", "In r²SCAN, a gap as narrow as this crystal's is often half the real one, or less."]}, "run_times": {"this_property": ["HSE06 single point with band energies (14 atoms, 98 k-points, bands at 2 k-points): 92 s on 16 vCPUs (Intel Xeon).", "r²SCAN single point with independent-particle optics (14 atoms, 162 k-points, 172 bands, k·p interpolation between the k-points): 1.8 min on 4 vCPUs (Intel Xeon).", "r²SCAN single point with independent-particle optics (14 atoms, 162 k-points, 1 k-point for the optics, 31 empty bands): 53 s on 4 vCPUs (Intel Xeon).", "Together these used 35 vCPU-minutes."]}}